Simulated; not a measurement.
{"formula": "Sc2CrF8", "space_group": "C2/m", "property": "electric field gradients and quadrupole couplings", "method": {"name": "r²SCAN+U (U = 1 eV on Cr)", "program": "dft", "known_error": "In our tests on 74 crystals, none a known magnet or with a U, 83 quadrupole couplings lay typically 10% from the measured ones, but small ones can be far off, and in four salts with nearly degenerate d orbitals Fe's Mössbauer splittings were mostly 1.6 to 3 times too large."}, "notes": ["The gradients are for atoms at rest. Vzz is the tensor's principal value of largest size. A coupling is the size of eQVzz/h, for the isotope's tabulated quadrupole moment Q (Stone, IAEA, INDC(NDS)-0833, 2021). A site's number counts its element's sites in the structure's order.", "The gradients are those of the magnetic state, whose order, uneven filling of the orbitals or slight distortion can give a site a gradient or an asymmetry that the structure's symmetry forbids. Where it makes a site's atoms differ, the largest is given. An NQR line leaves out the hyperfine field of that order, which would split it.", "The remaining notes are on the crystal's structure and ground state.", "In our tests on five chlorides and bromides, the gap in r²SCAN with a U was up to 1.5 eV too narrow. We have tested no fluoride, whose gap may be several eV too narrow.", "r²SCAN+U can choose the wrong magnetic order, or give one to a crystal that really has none."], "caution": "The crystal's structure or ground state is in some doubt; see the notes after the results.", "structure": {"cell": {"a": 8.572, "b": 6.481, "c": 5.165, "beta": 102.71}, "sites": [["Sc", "4i", 0.3191, 0, 0.5637], ["Cr", "2a", 0, 0, 0], ["F", "4i", 0.1684, 0, 0.8057], ["F", "4i", 0.4399, 0, 0.2612], ["F", "8j", 0.1478, 0.1926, 0.3108]], "relaxed_in": "r²SCAN+U (U = 1 eV on Cr)", "starting_structure": "a calculated one from the Alexandria database"}, "values": {"sites": {"Sc": {"Vzz_1e21_V_per_m2": -3.06, "asymmetry": 0.47, "Vzz_axis": "at 20° to its shortest bond (to F)", "isotope": "45Sc", "quadrupole_coupling_size_MHz": 16.3, "highest_NQR_line_MHz": 3.41}, "Cr": {"Vzz_1e21_V_per_m2": 6.2, "asymmetry": 0.31, "isotope": "53Cr", "quadrupole_coupling_size_MHz": 22.5, "highest_NQR_line_MHz": 11.4}, "F1": {"Vzz_1e21_V_per_m2": 8.63, "asymmetry": 0.08}, "F2": {"Vzz_1e21_V_per_m2": 3.9, "asymmetry": 0.62}, "F3": {"Vzz_1e21_V_per_m2": -5.22, "asymmetry": 0.35}}}, "ground_state": {"method": "r²SCAN+U", "program": "dft", "energy_above_hull_meV_per_atom": 37, "magnetic_order": "ferromagnetic", "kind_of_order_is_decided_in_this_method": false}, "notes_on_the_results": {"notes": ["The remaining notes are on the crystal's structure and ground state.", "The lowest calculated mixture of competing phases rests on the fitted energy of Cr, with which that metal's compounds are usually off by 0.1 eV for each of its atoms, and seldom by over 0.3. Alloys and other metal-rich compounds of Cr are left out in r²SCAN+U, and one of them might lower the mixture.", "The magnetic order is undecided, since the lowest states are too close to rank with confidence.", "The gap depends on the order: in r²SCAN+U and on the same k-points, another state, with opposed spins and no net moment, has a gap that is 0.26 eV wider.", "The electrons with a U may settle in several states, and this is the lowest that a search found in this cell."]}, "run_times": {"this_property": ["r²SCAN+U single point with electric field gradients (11 atoms, 320 k-points, spin-polarised): 12 s on 16 vCPUs (AMD EPYC)."]}}